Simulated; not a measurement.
{"formula": "BaGaSnH", "space_group": "P3m1", "property": "phonon spectrum", "method": {"name": "harmonic phonons by finite displacements in r²SCAN", "program": "The DFT code for the forces and phonopy 4.13 for the interpolation, with our own scripts for the force constants and sums", "known_error": "In our tests of r²SCAN on insulators without moments, the highest optical frequency at Γ, without any longitudinal shift, was typically 1.3% from the measured one (91 crystals) and the entropy at 298 K 1.2% (62), with nine in ten within about 6 and 4%, but one soft polar mode was 30% too low."}, "notes": ["The force constants are from frozen waves at 8 distinct wavevectors, on a superlattice that is at least 10 Å across.", "The LO–TO splitting is from Born charges and ε∞ found by perturbation theory with r²SCAN.", "The optical frequencies at Γ are without the shift of the longitudinal modes.", "The sums over the modes are given whether or not the crystal survives to each temperature, and leave out anharmonicity and thermal expansion.", "An instability between the calculated wavevectors could be missed, as could a weak one to a uniform strain.", "The Debye temperature is that of a Debye spectrum with the same mean frequency, and can lie far from the usual one, which rests on the sound waves.", "The dispersion's lines are in the reciprocal axes of the conventional cell, and run from Γ up to the wave that doubles the primitive cell. A point with * is interpolated, which is least sure for the lowest branches, and can make a real mode imaginary. At ζ = 0 the longitudinal modes have their shift for that direction.", "The values leave out spin–orbit coupling.", "The remaining notes are on the crystal's structure and ground state.", "With spin–orbit coupling a gap in r²SCAN is usually too narrow, so it needn't be nearer the real one than the gap without."], "values": {"has_imaginary_modes": false, "highest_frequency_cm-1": 1308, "optical_frequencies_at_gamma_cm-1": [91, 91, 102, 136, 202, 202, 754, 754, 1229], "highest_longitudinal_frequency_at_gamma_cm-1": 1293, "frequencies_at_zone_boundary_cm-1": {"L": [53, 55, 82, 94, 95, 114, 163, 182, 188, 759, 789, 1234], "A": [58, 58, 73, 73, 77, 99, 141, 202, 202, 774, 774, 1308], "M": [71, 73, 74, 79, 89, 123, 162, 181, 191, 763, 806, 1238]}, "dispersion_cm-1": {"(ζ, 0, 0)": {"ζ = 0": [0, 0, 0, 91, 94, 102, 136, 202, 205, 754, 796, 1229], "ζ = 1/8*": [24, 26, 46, 91, 92, 101, 137, 199, 204, 756, 803, 1231], "ζ = 1/4": [46, 48, 81, 88, 90, 98, 142, 193, 199, 759, 813, 1235], "ζ = 3/8*": [64, 64, 75, 86, 93, 114, 152, 190, 191, 762, 810, 1238], "ζ = 1/2": [71, 73, 74, 79, 89, 123, 162, 181, 191, 763, 806, 1238]}, "(ζ, ζ, 0)": {"ζ = 0": [0, 0, 0, 91, 94, 102, 136, 202, 205, 754, 796, 1229], "ζ = 1/6*": [42, 67, 82, 85, 93, 102, 143, 193, 195, 759, 813, 1236], "ζ = 1/4": [55, 70, 74, 93, 106, 115, 149, 179, 190, 762, 799, 1237], "ζ = 1/3*": [60, 62, 71, 106, 109, 116, 153, 169, 189, 764, 786, 1236], "ζ = 1/2": [71, 73, 74, 79, 89, 123, 162, 181, 191, 763, 806, 1238]}, "(0, 0, ζ)": {"ζ = 0": [0, 0, 0, 91, 91, 121, 136, 202, 202, 754, 754, 1293], "ζ = 1/8*": [18, 18, 25, 90, 90, 119, 137, 202, 202, 757, 757, 1295], "ζ = 1/4*": [35, 35, 48, 85, 85, 113, 139, 202, 202, 764, 764, 1301], "ζ = 3/8*": [50, 50, 67, 78, 78, 105, 140, 202, 202, 771, 771, 1306], "ζ = 1/2": [58, 58, 73, 73, 77, 99, 141, 202, 202, 774, 774, 1308]}}, "density_of_states": {"bin_width_cm-1": 100, "percent_of_modes": [40, 34, 1, 0, 0, 0, 0, 15, 2, 0, 0, 0, 8, 0]}, "mean_frequency_cm-1": 318, "mean_frequency_by_element_cm-1": {"Ba": 83, "Ga": 148, "Sn": 111, "H": 929}, "debye_temperature_of_the_mean_frequency_K": 609, "widest_gap_cm-1": 549, "branch_groups": [{"branches": 6, "range_cm-1": [0, 123], "kinetic_energy_percent": {"Ba": 48, "Sn": 35, "Ga": 17}}, {"branches": 3, "range_cm-1": [136, 205], "kinetic_energy_percent": {"Ga": 66, "Sn": 31}}, {"branches": 2, "range_cm-1": [754, 813], "kinetic_energy_percent": {"H": 100}}, {"branches": 1, "range_cm-1": [1224, 1308], "kinetic_energy_percent": {"H": 99}}], "zero_point_energy_meV_per_atom": 59.1, "vibrational_free_energy_meV_per_atom": {"50 K": 58, "100 K": 53, "200 K": 32, "298 K": 3, "600 K": -126, "1000 K": -351}, "vibrational_entropy_J_per_K_mol_atoms": {"50 K": 5.3, "100 K": 13.8, "200 K": 25.3, "298 K": 32.9, "600 K": 47.8, "1000 K": 59.8}, "isochoric_heat_capacity_J_per_K_mol_atoms": {"50 K": 9.2, "100 K": 14.9, "200 K": 18.1, "298 K": 19.8, "600 K": 22.7, "1000 K": 24.0}, "isochoric_specific_heat_at_298_K_J_per_g_K": 0.242, "mean_on_site_force_constant_N_per_m": {"Ba": 63, "Ga": 118, "Sn": 105, "H": 54}, "rms_displacement_along_one_axis_at_298_K_Å": {"Ba": 0.105, "Ga": 0.102, "Sn": 0.097, "H": 0.162}, "rms_displacement_along_one_axis_at_0_K_Å": {"Ba": 0.041, "Ga": 0.045, "Sn": 0.04, "H": 0.141}, "rms_displacement_by_axis_at_298_K_Å": {"Ba": {"c": 0.113, "perpendicular to c": 0.1}, "Ga": {"c": 0.115, "perpendicular to c": 0.095}, "Sn": {"c": 0.108, "perpendicular to c": 0.091}, "H": {"c": 0.155, "perpendicular to c": 0.166}}}, "structure": {"cell": {"a": 4.561, "c": 5.387}, "sites": [["Ba", "1a", 0, 0, 0], ["Ga", "1b", "1/3", "2/3", 0.4172], ["Sn", "1c", "2/3", "1/3", 0.5419], ["H", "1b", "1/3", "2/3", 0.0985]], "relaxed_in": "r²SCAN", "starting_structure": "a calculated one from the Materials Project"}, "ground_state": {"method": "r²SCAN", "program": "dft", "energy_above_hull_meV_per_atom": 0, "magnetic_order": "none"}, "notes_on_the_results": {"notes": ["The zone's boundary is listed only where a wave doubles the cell. The softest mode there has 44% of its kinetic energy on Ba, 34% on Sn and 22% on Ga, and moves the atoms mostly perpendicular to c.", "The remaining notes are on the crystal's structure and ground state.", "At its size, the gap in r²SCAN is typically 20 to 40% too narrow, by our tests, and can be under half the real one."]}, "run_times": {"this_property": ["r²SCAN single point, 9 runs (4 atoms, 864 k-points): 42 to 46 s each on 4 vCPUs (AMD EPYC), summing to 6.7 min.", "r²SCAN single point, 48 runs: from 15 s (8 atoms, 432 k-points) to 39 s (16 atoms, 216 k-points) on 16 vCPUs (AMD EPYC), summing to 21 min.", "r²SCAN DFPT permittivity and Born charges with their ground state (4 atoms, 448 k-points, 1,183-point k-mesh for the density and further k-points of its own for the field's response): 24 s on 16 vCPUs (AMD EPYC).", "phonopy, phonon spectrum and thermal properties from given force constants (4 atoms): 1 s on 4 vCPUs (Intel Xeon).", "phonopy, phonon density of states from given force constants (4 atoms): 2 s on 4 vCPUs (Intel Xeon).", "phonopy, phonon dispersion from given force constants (4 atoms): 1 s on 4 vCPUs (Intel Xeon).", "Together these used 6.1 vCPU-hours."]}}